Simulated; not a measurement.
{"formula": "CaNpF6", "space_group": "Fm-3m", "property": "effective masses", "method": {"name": "r²SCAN without spin–orbit coupling or phonons, as the bare bands' conductivity masses, averaged over each edge's carriers at 300 K", "program": "The DFT code and BoltzTraP2 26.3.1"}, "notes": ["The distance to the next band is the least at one k-point, among the states within 0.1 eV of the edge.", "A density-of-states mass is that of one band with both spins which would hold as many carriers.", "The moments are held in their order, which a real crystal may have lost at 300 K. Another order, even of nearly the same energy, can halve or double a heavy mass.", "Values are capped at 50 mₑ. A heavier mass is only rough, and the interpolation's noise can make it far too light.", "In reality an actinide's 5f bands are much changed by spin–orbit coupling and by correlation, which are left out, so the figures for any edge that is made of them are only a rough guide.", "The remaining notes are on the crystal's structure and ground state.", "A partly filled 5f shell has several states in r²SCAN, and a calculation can end in one that is up to 0.1 eV per atom above the lowest, with another gap and another ranking of the magnetic orders.", "The ground state's moments on neptunium are the spins alone, without the orbital moments that spin–orbit coupling brings. The real moments on neptunium, and their order, may be quite different, or they may vanish.", "r²SCAN puts the filled 5f levels of neptunium too high and the empty ones too low, so the real gap may be much wider than r²SCAN's, as it was by 1.5 to 2 eV in our tests of three dioxides.", "With spin–orbit coupling a gap in r²SCAN is usually too narrow, so it needn't be nearer the real one than the gap without.", "r²SCAN can choose the wrong magnetic order, or give one to a crystal that really has none."], "caution": "Some of these results are doubtful; see the notes after them.", "values": {"electron_mass_mₑ": "over 50", "electron_density_of_states_mass_mₑ": 28, "effective_density_of_conduction_states_at_300_K_per_cm3": 3.6e+21, "conduction_bottom_at": "Γ", "distance_to_the_next_conduction_band_of_its_spin_eV": 0.18, "distance_to_the_conduction_bottom_of_the_other_spin_eV": 0.23, "hole_mass_mₑ": "over 50", "hole_density_of_states_mass_mₑ": 40, "effective_density_of_valence_states_at_300_K_per_cm3": 6.4e+21, "valence_top_at": "L", "distance_to_the_next_valence_band_of_its_spin_eV": 0.0, "distance_to_the_valence_top_of_the_other_spin_eV": "over 3"}, "structure": {"cell": {"a": 8.844}, "sites": [["Ca", "4a", 0, 0, 0], ["Np", "4b", 0.5, 0.5, 0.5], ["F", "24e", 0.2546, 0, 0]], "relaxed_in": "r²SCAN", "starting_structure": "a calculated one from the Open Quantum Materials Database"}, "ground_state": {"method": "r²SCAN", "program": "dft", "energy_above_hull_meV_per_atom": 72, "magnetic_order": "ferromagnetic", "kind_of_order_is_decided_in_this_method": false}, "notes_on_the_results": {"notes": ["Electrons, whose edge lies at Γ: 1100 mₑ in all directions. Their density-of-states mass, that of one band with both spins which would hold as many carriers as all their valleys do, is 27.6 mₑ. At the edge's own wavevector, the next band of its spin lies 0.30 eV higher. Among the states within 0.1 eV of the edge, that vertical distance falls to about 0.18 eV. The other spin's edge lies about 0.23 eV higher.", "Holes, whose edge lies at L: 240 mₑ in all directions. Their density-of-states mass, that of one band with both spins which would hold as many carriers as all their valleys do, is 40.2 mₑ. At the edge's own wavevector, the next band of its spin lies 0.05 eV lower. Among the states within 0.1 eV of the edge, that vertical distance falls to zero. The other spin's edge lies about 3.41 eV lower.", "The gap of these bands, 2.08 eV, is well under HSE06's, 4.24, so their edges may be other states than the real ones, or have other shapes.", "The remaining notes are on the crystal's structure and ground state.", "The crystal lies 72 meV per atom above another structure of this formula, one from our own calculations in space group Pmn2_1.", "The magnetic order is undecided, since the lowest states are too close to rank with confidence."], "on_the_method": {"known_error": "We have no test on magnets or on bands as narrow as its electrons' and holes', whose masses depend strongly on the functional, and whose real carriers often hop as small polarons."}}, "run_times": {"this_property": ["r²SCAN single point with band energies, 2 runs (8 atoms, 6×6×6 k-mesh, spin-polarised): 22 s (bands at 20 k-points) and 28 s (bands at 40 k-points) on 4 vCPUs (Intel Xeon).", "r²SCAN single point with band energies, 2 runs (8 atoms, 6×6×6 k-mesh, bands at 320 k-points, spin-polarised): 22 to 34 s each on 16 vCPUs (Intel Xeon).", "BoltzTraP2, band interpolation and Boltzmann transport (8 atoms, 8 bands, 20 irreducible k-points): 5 s on 4 vCPUs (AMD EPYC).", "Together these used 19 vCPU-minutes."]}}